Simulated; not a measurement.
{"formula": "ScTa(PO4)2(SO4)", "space_group": "Cc", "property": "spin–orbit splittings at the band edges", "method": {"name": "r²SCAN with spin–orbit coupling", "program": "dft", "known_error": "In our tests on 11 semiconductors with no atom heavier than tellurium, r²SCAN's split-off energies were typically 5% under the measured ones (in Carrier and Wei, arXiv:cond-mat/0403409), while its gaps are usually too narrow, and its spin splittings have had only one test against measurement (Sakano et al., arXiv:1205.3005)."}, "notes": ["The bands, and so the gap, were made self-consistent with spin–orbit coupling, with no atom moved.", "Coordinates of k are in the reciprocal axes of the conventional cell.", "The remaining notes are on the crystal's structure and ground state.", "In a wide-gap oxide of Ti, V, Nb, Ta, Mo or W, the gap in r²SCAN is typically 0 to 15% below the measured edge of absorption, by our tests."], "structure": {"cell": {"a": 15.18, "b": 8.751, "c": 9.067, "beta": 124.71}, "sites": [["Sc", "4a", -0.0054, 0.2489, -0.0081], ["Ta", "4a", 0.2143, 0.2593, 0.6401], ["P", "4a", 0.1087, 0.4689, 0.8177], ["P", "4a", 0.4621, 0.3881, 0.8112], ["S", "4a", 0.2474, 0.0949, 0.3266], ["O", "4a", 0.0345, 0.4352, 0.1575], ["O", "4a", 0.0551, 0.3591, 0.8687], ["O", "4a", 0.067, 0.1875, 0.4737], ["O", "4a", 0.1511, 0.1647, 0.1777], ["O", "4a", 0.1889, 0.4257, 0.4818], ["O", "4a", 0.1835, 0.3763, 0.7812], ["O", "4a", 0.256, 0.1181, 0.4972], ["O", "4a", 0.2424, 0.0745, 0.7995], ["O", "4a", 0.3404, 0.1532, 0.3374], ["O", "4a", 0.3662, 0.3038, 0.7968], ["O", "4a", 0.4594, 0.4455, 0.3478], ["O", "4a", 0.453, 0.3607, 0.6402]], "relaxed_in": "r²SCAN", "starting_structure": "a calculated one from the Materials Project"}, "values": {"r²SCAN_gap_without_the_coupling_eV": 3.78, "r²SCAN_gap_with_the_coupling_eV": 3.71, "valence_top_at": "zone-boundary point k = (1, 0, 0)", "conduction_bottom_at": "near k = (0.08, 0.08, 0)", "valence_spin_splitting_meV": 0, "valence_spin_splitting_coefficient_α_eV_Å": "under 0.05", "conduction_spin_splitting_meV": 12, "conduction_spin_splitting_coefficient_α_eV_Å": 0.1}, "ground_state": {"method": "r²SCAN", "program": "dft", "energy_above_hull_meV_per_atom": 17, "magnetic_order": "none"}, "notes_on_the_results": {"notes": ["Without the coupling, neither edge is a threefold level that lies clear of the other bands, so no split-off energy is given.", "Spins at the valence edge: the band's two branches lie within 1 meV of each other. Near the zone-boundary point k = (1, 0, 0) they have no splitting that is linear in k, or one with a coefficient under 0.05 eV Å. The fit gives about 0.006, which is too small to be resolved here.", "Spins at the conduction edge: the band's two branches lie 12 meV apart. The edge lies 0.073 Å⁻¹ from Γ, where time reversal makes them meet, and 1.9 meV lower than the band there. Near Γ they part by 2αk, with a linear coefficient α of 0.10 eV Å along [0 1 0], under 0.05 roughly along [3 0 2], and next to nothing at right angles to both. The spins mix Rashba's pattern with Dresselhaus's. Their component along any one axis makes up at most 88% of their squared length, with each direction of k weighted by its splitting squared. Rashba's pattern makes up 33% of the spins' squared length, with the same weights."]}, "run_times": {"this_property": ["r²SCAN+SOC single point with band energies (34 atoms, 3×3×3 k-mesh, with a search for the band edges over many further k-points): 2.1 min on 16 vCPUs (AMD EPYC)."]}}